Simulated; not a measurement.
{"formula": "PuNF", "space_group": "P4/nmm", "property": "electric field gradients and quadrupole couplings", "method": {"name": "r²SCAN", "program": "dft", "known_error": "In our tests on 74 crystals, none a known magnet or with a U, 83 quadrupole couplings lay typically 10% from the measured ones, but small ones can be far off, and in four salts with nearly degenerate d orbitals Fe's Mössbauer splittings were mostly 1.6 to 3 times too large."}, "notes": ["The gradients are for atoms at rest. Vzz is the tensor's principal value of largest size. A coupling is the size of eQVzz/h, for the isotope's tabulated quadrupole moment Q (Stone, IAEA, INDC(NDS)-0833, 2021).", "Spin–orbit coupling is left out, which can move the gradients at and beside Pu. In our tests it moved some heavy elements' by next to nothing, and Bi's in Bi₂Se₃ by over half.", "The remaining notes are on the crystal's structure and ground state.", "A partly filled 5f shell has several states in r²SCAN, and a calculation can end in one that is up to 0.1 eV per atom above the lowest, with another gap and another ranking of the magnetic orders.", "r²SCAN puts the filled 5f levels of plutonium too high and the empty ones too low, so the real gap may be much wider than r²SCAN's, as it was by 1.5 to 2 eV in our tests of three dioxides.", "r²SCAN can choose the wrong magnetic order, or give one to a crystal that really has none."], "caution": "The crystal's structure or ground state is in some doubt; see the notes after the results.", "values": {"sites": {"Pu": {"Vzz_1e21_V_per_m2": null}, "N": {"Vzz_1e21_V_per_m2": -0.051, "asymmetry": 0.0, "Vzz_axis": "along c", "isotope": "14N", "quadrupole_coupling_size_MHz": 0.025, "highest_NQR_line_MHz": 0.019}, "F": {"Vzz_1e21_V_per_m2": 2.15, "asymmetry": 0.0}}}, "structure": {"origin_choice": 2, "cell": {"a": 3.871, "c": 5.681}, "sites": [["Pu", "2c", 0.25, 0.25, 0.2037], ["N", "2a", 0.75, 0.25, 0], ["F", "2b", 0.75, 0.25, 0.5]], "relaxed_in": "r²SCAN", "starting_structure": "a guess, made by putting other elements into another crystal's structure, and relaxing or resizing it with learned potentials"}, "ground_state": {"method": "r²SCAN", "program": "dft", "energy_above_hull_meV_per_atom": null, "magnetic_order": "ferromagnetic"}, "notes_on_the_results": {"notes": ["In 10²¹ V/m², Vzz comes out as +16.1 (asymmetry 0.23) at Pu. That isn't given as a value, since the f shell may be partly filled, and this calculation can't be relied on for which of its orbitals are filled.", "By Löwdin's projections, N's p orbital along the axis of Vzz holds 1.32 electrons, and the two across it 1.30 each on average. These counts move charge from anions to cations, so they compare only between sites with like neighbours, and to about 0.03 electron. In our tests an imbalance of under 0.2 electron followed the gradient poorly.", "The gradients are those of the magnetic state, whose order, uneven filling of the orbitals or slight distortion can give a site a gradient or an asymmetry that the structure's symmetry forbids. Where it makes a site's atoms differ, the largest is given. Vzz runs from −0.051 to −0.039 at N and from +0.09 to +2.15 at F. An NQR line leaves out the hyperfine field of that order, which would split it.", "The remaining notes are on the crystal's structure and ground state.", "The ground state's moments on plutonium are the spins alone, without the orbital moments that spin–orbit coupling brings. The real moments on plutonium, and their order, may be quite different, or they may vanish.", "The f electrons can settle in several states here, and a plain start needn't reach the lowest. So after a first relaxation and search of the magnetic orders, the DFT code searched for it, on coarse settings and with no symmetry imposed. The r²SCAN structure and order were then found again, starting from that search's orbitals, which may have less symmetry than the structure that is given. A lower state may still exist, as in a larger cell. The crystal isn't compared with competing phases, since their orbitals weren't searched in that way. The ground state wasn't run with spin–orbit coupling, since such a run can't be started from chosen orbitals here."]}, "run_times": {"this_property": ["r²SCAN single point with electric field gradients (6 atoms, 512 k-points, spin-polarised): 5.3 min on 4 vCPUs (Intel Xeon).", "r²SCAN single point (6 atoms, 512 k-points, spin-polarised): 4.1 min on 4 vCPUs (Intel Xeon).", "Together these used 37 vCPU-minutes."]}}